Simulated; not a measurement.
{"formula": "ThPdIn", "space_group": "P-62m", "property": "Raman spectrum", "method": {"name": "harmonic modes at Γ, from force constants by perturbation theory in r²SCAN", "program": "The DFT code, with our own scripts for the modes and their symmetries", "known_error": "In our tests on 8 metals, half of 23 measured Raman lines were met within 2.1%, but three were 13 to 15% off."}, "notes": ["The lines' areas aren't calculated.", "The k-points can move a metal's low modes far: in our tests a denser mesh raised one by half in one metal, and made a large imaginary one real in another.", "The vibrations are calculated without spin–orbit coupling, which can shift them with such heavy atoms."], "caution": "Some of these results are doubtful; see the notes after them.", "values": {"lines_allowed_by_symmetry": 10, "strongest_line_cm-1": null, "strongest_line_percent_of_area": null, "strongest_line_efficiency_1e-9_per_cm_per_sr": null, "total_efficiency_1e-9_per_cm_per_sr": null, "lines": [{"frequency_cm-1": 72, "symmetry": "E″", "kinetic_energy_and_motion": "Th 98%"}, {"frequency_cm-1": 75, "symmetry": "E′", "kinetic_energy_and_motion": "Th 48%, Pd 32%, In 19%"}, {"frequency_cm-1": 79, "symmetry": "A1′", "kinetic_energy_and_motion": "Th 88%"}, {"frequency_cm-1": 86, "symmetry": "E′", "kinetic_energy_and_motion": "Pd 39%, Th 37%, In 24%"}, {"frequency_cm-1": 106, "symmetry": "E′", "kinetic_energy_and_motion": "Pd 65%, Th 34%"}, {"frequency_cm-1": 110, "symmetry": "E′", "kinetic_energy_and_motion": "Pd 81%"}, {"frequency_cm-1": 121, "symmetry": "E″", "kinetic_energy_and_motion": "In 98%"}, {"frequency_cm-1": 138, "symmetry": "E′", "kinetic_energy_and_motion": "In 62%, Pd 23%, Th 15%"}, {"frequency_cm-1": 149, "symmetry": "E′", "kinetic_energy_and_motion": "In 64%, Pd 36%"}, {"frequency_cm-1": 154, "symmetry": "A1′", "kinetic_energy_and_motion": "In 88%"}], "optical_modes_by_where_symmetry_allows_them": {"Raman": "2A1′ + 2E″", "infrared": "3A2″", "Raman and infrared": "6E′", "neither Raman nor infrared": "A1″ + 2A2′"}}, "structure": {"cell": {"a": 7.576, "c": 4.224}, "sites": [["Th", "3f", 0.416, 0, 0], ["Pd", "1a", 0, 0, 0], ["Pd", "2d", "1/3", "2/3", 0.5], ["In", "3g", 0.7544, 0, 0.5]], "relaxed_in": "r²SCAN", "starting_structure": "a calculated one from the Open Quantum Materials Database"}, "ground_state": {"method": "r²SCAN", "program": "dft", "energy_above_hull_meV_per_atom": 0, "magnetic_order": "none"}, "notes_on_the_results": {"notes": ["In r²SCAN the crystal has no gap, so any laser would be in resonance.", "A separate calculation of its harmonic spectrum, by frozen waves, found no imaginary mode at its own wavevectors."]}, "run_times": {"this_property": ["r²SCAN DFPT Γ-point phonons with their ground state (9 atoms, 588 k-points): 30 min on 16 vCPUs (Intel Xeon)."]}}